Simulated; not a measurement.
{"formula": "HfAl3", "space_group": "I4/mmm", "property": "electron–phonon coupling and superconductivity", "method": {"name": "Harmonic phonons and their coupling to the electrons by linear response in PBEsol, with spin–orbit coupling, and then the isotropic Eliashberg equations, with an assumed μ* of 0.13, the conventional value (arXiv:cond-mat/9604124), which we take at the phonons' root mean square energy", "program": "our DFT code", "known_error": "In our tests on 11 heavy superconductors it gave 0.4 to 3.4 times the measured transition temperatures, and typically 0.8 times."}, "notes": ["The mesh of phonons stands for a supercell 12 Å wide. The electrons' smearing of 0.4 eV, with which the phonons were calculated, can hide a weak charge-density wave. For the sums over the Fermi surface, the phonons and their coupling were interpolated onto a much denser mesh.", "A transition temperature of zero means that none was found down to 0.1 K.", "It's in PBEsol since our DFT code's linear response in r²SCAN doesn't take spin–orbit coupling."], "caution": "Some of these results are doubtful; see the notes after them.", "structure": {"cell": {"a": 3.974, "c": 17.07}, "sites": [["Hf", "4e", 0, 0, 0.1194], ["Al", "4c", 0, 0.5, 0], ["Al", "4d", 0, 0.5, 0.25], ["Al", "4e", 0, 0, 0.3749]], "relaxed_in": "r²SCAN", "starting_structure": "a calculated one from the Materials Project"}, "values": {"electron_phonon_coupling_lambda": 0.22, "lambda_by_the_element_that_moves": {"Hf": 0.08, "Al": 0.14}, "three_lowest_branches_share_of_lambda_percent": 22, "most_strongly_coupled_share_of_the_zone_that_gives_half_of_lambda_percent": 38, "superconducting_temperature_K": 0.0, "superconducting_temperature_at_other_mu_star_K": {"0.10": 0, "0.16": 0}, "superconducting_temperature_anisotropic_K": 0.0, "sommerfeld_coefficient_with_phonon_enhancement_mJ_per_K2_per_mol_of_formula_units": 3.3, "states_of_both_spins_at_fermi_level_per_eV_per_atom": 0.29, "plasma_energy_eV": 4.5, "root_mean_square_fermi_speed_1e6_m_per_s": 0.67, "coupling_weighted_logarithmic_mean_phonon_energy_meV": 22, "coupling_weighted_root_mean_square_phonon_energy_meV": 27, "lambda_times_mean_square_phonon_energy_meV2": 160, "phonon_energy_below_which_half_of_lambda_lies_meV": 24, "highest_phonon_energy_meV": 46}, "ground_state": {"method": "r²SCAN", "program": "our DFT code", "energy_above_hull_meV_per_atom": 0, "magnetic_order": "none"}, "notes_on_the_results": {"notes": ["The values aren't for the structure given, but for the one to which it relaxes again in PBEsol without spin–orbit coupling, where its volume is 0.6% smaller.", "With an eighth of the points on the mesh for the Fermi surface, λ comes out 3% lower. The full mesh's density of states is within 3% of the converged one. The phonons' own mesh wasn't refined. The phonons were calculated directly at none of the wavevectors that would double the primitive cell, so an instability there could be missed.", "The remaining notes are on the crystal's structure and ground state.", "Only estimates put some other structures of this formula higher, so one may still be lower. They rest partly on a stored DFT result in ABINIT's r²SCAN, shifted by a fit to the scale of our DFT code's r²SCAN, and partly on a structure that a learned potential relaxed, and DFT didn't."]}, "run_times": {"this_property": ["Our DFT code, PBEsol single point, 2 runs (8 atoms): 5 s (64 k-points) and 13 s (675 k-points) on 4 vCPUs (AMD EPYC).", "Our DFT code, PBEsol relaxation (8 atoms, 400 k-points, 6 steps): 18 s on 4 vCPUs (AMD EPYC).", "Our DFT code, PBEsol+SOC DFPT electron–phonon coupling with its ground state, Boltzmann resistivity and Eliashberg equations (8 atoms, 243 k-points, 9-point q-mesh, 4,608-point fine k- and q-mesh): 68 min on 60 vCPUs (AMD EPYC).", "Together these used 68 vCPU-hours."]}}